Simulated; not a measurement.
{"formula": "RhAuAl2", "space_group": "Cm", "property": "electric field gradients and quadrupole couplings", "method": {"name": "r²SCAN", "program": "dft", "known_error": "These runs use's own PAW data, which differ from the ground state's."}, "notes": ["The gradients are for atoms at rest. Vzz is the tensor's principal value of largest size. A coupling is the size of eQVzz/h, for the isotope's tabulated quadrupole moment Q (Stone, IAEA, INDC(NDS)-0833, 2021). A site's number counts its element's sites in the structure's order.", "Spin–orbit coupling is left out, which can move the gradients at and beside Au. In our tests it moved some heavy elements' by next to nothing, and Bi's in Bi₂Se₃ by over half."], "caution": "Some of these results are doubtful; see the notes after them.", "values": {"sites": {"Rh": {"Vzz_1e21_V_per_m2": 2.1, "asymmetry": 0.25}, "Au": {"Vzz_1e21_V_per_m2": 19.5, "asymmetry": 0.52, "Vzz_axis": "along b", "isotope": "197Au", "quadrupole_coupling_size_MHz": 257, "highest_NQR_line_MHz": 134}, "Al1": {"Vzz_1e21_V_per_m2": -1.98, "asymmetry": 0.58, "isotope": "27Al", "quadrupole_coupling_size_MHz": 7.03, "highest_NQR_line_MHz": 1.99}, "Al2": {"Vzz_1e21_V_per_m2": -2.04, "asymmetry": 0.36, "isotope": "27Al", "quadrupole_coupling_size_MHz": 7.23, "highest_NQR_line_MHz": 2.12}}}, "structure": {"cell": {"a": 9.095, "b": 3.163, "c": 4.287, "beta": 106.82}, "sites": [["Rh", "2a", 0, 0, 0], ["Au", "2a", 0.2349, 0, 0.6211], ["Al", "2a", 0.4912, 0, 0.4751], ["Al", "2a", 0.7311, 0, 0.1155]], "relaxed_in": "r²SCAN", "starting_structure": "a calculated one from the Alexandria database"}, "ground_state": {"method": "r²SCAN", "program": "dft", "energy_above_hull_meV_per_atom": 91, "magnetic_order": "none"}, "notes_on_the_results": {"notes": ["By Löwdin's projections in the DFT code, Au's d orbitals hold 9.55 electrons, and dxy + dx²−y² − (dxz + dyz)/2 − dz² is −0.04, with z along the axis of Vzz. These counts move charge from anions to cations, so they compare only between sites with like neighbours, and to about 0.03 electron. A positive imbalance makes Vzz more positive, but uneven p orbitals, which aren't counted, often outweigh it.", "The gradient at Au is less sure than the known error says. Those of linear gold(I) were 11 to 38% too small, and those of square-planar gold(III) up to 1.9 mm/s off, most of all where the measured one is near zero.", "At Rh, Al1 and Al2, a coarser mesh of k-points may change the gradient by up to a quarter, or by 0.04 × 10²¹ V/m² where it is small."]}, "run_times": {"this_property": ["r²SCAN single point with electric field gradients (4 atoms, 19,110 k-points): 1.7 min on 16 vCPUs (Intel Xeon).", "r²SCAN single point with electric field gradients on a coarser k-mesh as a check (4 atoms, 7,776 k-points): 1.8 min on 4 vCPUs (Intel Xeon).", "r²SCAN single point (4 atoms, 3,920 k-points): 21 s on 16 vCPUs (Intel Xeon).", "Together these used 40 vCPU-minutes."]}}